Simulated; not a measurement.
{"property": "capture of carriers at a defect's level", "host": "silicon", "formula": "Si", "space_group": "Fd-3m", "defect": "C on a site of Si next to a vacancy of Si", "symbol": "C_Si–v_Si", "level": "(0/-1)", "series": ["Capture at the levels of C_Si–v_Si in silicon", "Capture at the (0/-1) level of C_Si in silicon, alone and with a neighbouring defect", "Capture at the (0/-1) level of v_Si in silicon, alone and with a neighbouring defect"], "method": "Every value is calculated by DFT, and not measured, in our plane-wave PAW DFT code. Each is under its method's name: the screened hybrid HSE06; DD-r²SCAN, which is r²SCAN with a share of 1/ε∞ = 0.089 of unscreened exact exchange; the middle-range hybrid HISS; or plain r²SCAN, whose gap is too narrow. The cell has 216 sites, on r²SCAN's lattice, with a shifted 2×2×2 k-mesh and smooth cutoffs centred on 390 eV (HSE06, DD-r²SCAN, HISS and r²SCAN). Each charge's start came from a search of many sites, shapes and spins in r²SCAN and HSE06, on an earlier build. HSE06 relaxed those starts. To find two states that a downhill path joins, one charge's structure is then given the other charge and relaxed. Each method relaxed both states at those spins, and followed each along the line through the minima, with closed shells kept unpolarised. Lower electronic states were searched for at both minima's structures, and not at the other points. The points take a looser SCF tolerance than the default, which moved a test's energy by under 0.2 meV. Where the carrier leaves its orbital on the defect, the difference of the two curves is extended as a straight line. Levels have Kumagai and Oba's correction (Phys. Rev. B 89, 195205), and count from that method's own band edges. Cross-sections follow Alkauskas, Yan and Van de Walle (Phys. Rev. B 90, 075202), on each method's anharmonic curves. All take HSE06's electron–phonon coupling with the bands within 26 meV of the edge, uncorrected for the cell's charge, and a point charge's Sommerfeld factor at HSE06's harmonic mean mass. That analysis is by our own code. There is no spin–orbit coupling, dispersion term, vibrational entropy or narrowing of the gap by vibrations.", "lab_check": {"result": "This kind missed most of the marks that were set before it was compared with measurements. Only its levels passed. The figures are HSE06's, mostly for Si, Ge and GaN, and no gate oxide or silicon nitride was checked.", "levels": "Passed in HSE06 and DD-r²SCAN, and missed in the other two. 55 of 57 were found, and missed by 0.13 eV on average (10% of the gap), and by up to 0.67. DD-r²SCAN's missed by 0.13, HISS's by 0.18 and r²SCAN's by 0.28. Differences within a host missed by 0.14 eV, which is 90% of their mean size, though those over 0.2 eV had the right sign in 93% of pairs. The only three in oxides (Ga₂O₃ and ZnO) were all about 0.4 eV too shallow (34 to 71% of their depth). HSE06's gaps of GaN and AlN are 8% too narrow, and the other hybrids' 5 to 16% too wide. Oxides' gaps may be further off.", "relaxation_energies": "Missed. 20 were too large by 0.17 eV on average (53% of the measured mean), as an offset and not a factor, and the other hybrids' were larger still. In GaN about 0.07 eV of that comes from how the measured ones are defined. Changes within a host were good to 28%, and those over 0.1 eV had the right sign in 96% of pairs. Ten phonon energies were 37% too low, largely as they leave out the ions beyond the cell.", "light": "Missed. All 16 energies were too low, by 0.45 eV on average (17%; DD-r²SCAN's missed by 12% and HISS's by 11%) and by up to 1.3 in ZnO, though changes over 0.2 eV within a host all had the right sign. Ten widths in GaN were within 11% on average, but their order was unreliable.", "cross_sections": "Missed badly. 30 of 44 got a value. The 16 that release under three times their relaxation energy were off by a median factor of 10, and by up to 10⁵. The other 14 were off by a median factor of about 6,000, and by up to 10¹⁰ or more, nearly all too low, as were all 7 at attractive centres.", "barriers": "Missed. The cross-sections' own had a value for only 11, which missed by 0.02 eV on average, or as much as their size. Of the 16 classical barriers on the curves, 8 were under 0.1 eV, and the rest were 0.12 to 2.3 eV. So a high barrier or a small cross-section here doesn't show that the real capture is slow."}, "known_error": "A random sample, of 69 levels of 25 defects, was repeated in HSE06 in a cell about twice as large, at one k-point. In gaps over 2 eV the levels moved by 0.3% of the gap on average, the relaxation energies by 1.5% of their mean and the barriers by 5% of theirs. In narrower gaps those were 1.3%, 7% and 27%, the last mostly in a few cases. Cross-sections typically moved under twofold, but at worst by over 10⁵ (in Ge). By the later, fuller set of those repeats, about one in nine distances between the minima, and one in seven Huang–Rhys factors, moved by 10% or more. Searching 26 crossings in all coordinates changed their barriers by about 20% of their mean, and lowered 5 by over 0.1 eV. In a small cell, VASP's HSE06 repeated 172 sums of the two relaxation energies to 0.3% of their mean in the wider gaps, and to 0.5% in the narrower. In one more it ended in another electronic state, and was 55% higher. A barrier that rests on an extended curve is rough. Searching 61 defects again, with three times the random moves, found a lower state at 7 of their 183 stable charges (4%).", "definitions": "Q is the mass-weighted distance along the straight line from the higher charge's minimum (x = 0) to the lower's (x = 1). A charge's relaxation energy is its energy at the other's structure above its own minimum. Its phonon energy is from the cell's curvature along Q about that minimum, and its Huang–Rhys factor counts the phonons in its relaxation. A barrier on the curves is the least classical energy at which the two states meet, with the carrier at its band's edge. Tunnelling or a crossing off the line can make a real activation energy far lower, and a repulsive centre's field adds to it. Marcus's is (released − λ)²/4λ, for the mean relaxation energy λ, where the two are within twofold. A capture is inverted if it releases more than the final charge's relaxation energy. Light's energies are vertical ones, between the level and that band's edge. They're given where they lie in the gap and both charges keep the carrier on the defect, and don't show that it glows. A width is at half height, for a Gaussian. It takes one vibration along the line for all those in the cell, and so is narrower than they would give wherever soft and stiff ones both take part. A cross-section is for direct capture by many phonons alone, into one final structure, and is the coefficient over √(3kT/m), with the density-of-states mass. It leaves out capture through excited or hydrogen-like states, other vibrations, Auger capture and light, so a real one can be far larger. The carrier is taken to be in its band, though many oxides trap holes by themselves. A host's atom between the sites, with an empty site beside it, has sometimes just swung aside by about 1 Å, with its bonds whole. A small v is a vacancy.", "notes_with_values_in_HSE06_unless_they_name_another_method": ["Some of these results are doubtful; see the notes after them."], "band_gap_eV": {"HSE06": 1.14, "DD-r²SCAN": 1.15, "HISS": 1.42, "r²SCAN": 0.77}, "level_above_valence_band_eV": {"HSE06": 0.61, "DD-r²SCAN": 0.62, "HISS": 0.85, "r²SCAN": 0.42}, "distance_between_the_minima_u½Å": {"HSE06": 0.9, "DD-r²SCAN": 0.9, "HISS": 0.99, "r²SCAN": 0.8}, "longest_move_of_an_atom_Å": {"HSE06": 0.08, "DD-r²SCAN": 0.08, "HISS": 0.08, "r²SCAN": 0.07}, "states": [{"charge": 0, "net_spin_μB": 0, "structure_in_HSE06": "One C lies 0.57 Å from a 4-fold site of Si, with 3 Si at 1.91 Å. A 4-fold site of Si is empty, 2.93 Å from the C.", "relaxation_energy_eV": {"HSE06": 0.11, "DD-r²SCAN": 0.11, "HISS": 0.16, "r²SCAN": 0.08}, "phonon_energy_meV": {"HSE06": 34, "DD-r²SCAN": 34, "HISS": 36, "r²SCAN": 32}, "Huang_Rhys_factor": {"HSE06": 3.3, "DD-r²SCAN": 3.2, "HISS": 4.3, "r²SCAN": 2.4}}, {"charge": -1, "net_spin_μB": 1, "structure_in_HSE06": "One C lies 0.49 Å from a 4-fold site of Si, with 3 Si at 1.86 Å. A 4-fold site of Si is empty, 2.85 Å from the C.", "relaxation_energy_eV": {"HSE06": 0.12, "DD-r²SCAN": 0.11, "HISS": 0.16, "r²SCAN": 0.08}, "phonon_energy_meV": {"HSE06": 35, "DD-r²SCAN": 35, "HISS": 38, "r²SCAN": 33}, "Huang_Rhys_factor": {"HSE06": 3.3, "DD-r²SCAN": 3.2, "HISS": 4.2, "r²SCAN": 2.4}}], "electron_capture": {"reaction": "C_Si–v_Si(0) + e⁻ → C_Si–v_Si(-1)", "centre": "neutral", "energy_released_eV": {"HSE06": 0.53, "DD-r²SCAN": 0.53, "HISS": 0.57, "r²SCAN": 0.36}, "barrier_rests_on_an_extended_curve_in": "HSE06, DD-r²SCAN, HISS and r²SCAN", "barrier_on_the_curves_eV": {"HSE06": 0.45, "DD-r²SCAN": 0.46, "HISS": 0.28, "r²SCAN": 0.23}, "Marcus's_barrier_eV": {"HSE06": 0.38, "DD-r²SCAN": 0.4, "HISS": 0.26, "r²SCAN": 0.24}, "emitted_light_eV": {"HSE06": 0.42, "DD-r²SCAN": 0.42, "HISS": 0.41, "r²SCAN": 0.28}, "its_width_at_0_K_eV": {"HSE06": 0.15, "DD-r²SCAN": 0.14, "HISS": 0.18, "r²SCAN": 0.12}, "absorbed_light_that_frees_the_carrier_eV": {"HSE06": 0.65, "DD-r²SCAN": 0.64, "HISS": 0.73, "r²SCAN": 0.44}, "doubts_on_the_cross_section": "In HSE06 the capture releases over three times its relaxation energy, where one vibration gives far too little, and other routes usually take over.", "direct_multiphonon_cross_section_at_300_K_cm²": {"HSE06": 7.2e-19, "DD-r²SCAN": 6.2e-19, "HISS": 1e-17, "r²SCAN": 3.5e-17}, "its_range_among_the_hybrids_in_decades": 1.2, "in_HSE06": {"coupling_eV_per_u½Å": 0.017, "coupling_taken_at": "C_Si–v_Si(-1)", "Sommerfeld_factor_at_300_K": 1.0, "coefficient_at_300_K_cm³_per_s": 1.5e-11, "cross_section_cm²": {"150 K": 1.3e-19, "450 K": 3.3e-18}, "its_activation_energy_near_300_K_eV": 0.09}}, "hole_capture": {"reaction": "C_Si–v_Si(-1) + h⁺ → C_Si–v_Si(0)", "centre": "attractive", "energy_released_eV": {"HSE06": 0.61, "DD-r²SCAN": 0.62, "HISS": 0.85, "r²SCAN": 0.42}, "barrier_rests_on_an_extended_curve_in": "HSE06, DD-r²SCAN, HISS and r²SCAN", "barrier_on_the_curves_eV": {"HSE06": 0.62, "DD-r²SCAN": 0.7, "HISS": 1.15, "r²SCAN": 0.45}, "Marcus's_barrier_eV": {"HSE06": 0.53, "DD-r²SCAN": 0.58, "HISS": 0.75, "r²SCAN": 0.36}, "emitted_light_eV": {"HSE06": 0.5, "DD-r²SCAN": 0.51, "HISS": 0.7, "r²SCAN": 0.34}, "its_width_at_0_K_eV": {"HSE06": 0.14, "DD-r²SCAN": 0.14, "HISS": 0.18, "r²SCAN": 0.11}, "absorbed_light_that_frees_the_carrier_eV": {"HSE06": 0.72, "DD-r²SCAN": 0.73, "HISS": 1.01, "r²SCAN": 0.5}, "doubts_on_the_cross_section": "In HSE06 the capture releases over three times its relaxation energy, where one vibration gives far too little, and other routes usually take over. An attractive centre often captures much faster through its hydrogen-like states.", "direct_multiphonon_cross_section_at_300_K_cm²": {"HSE06": 4.6e-18, "DD-r²SCAN": 1.7e-18, "HISS": 1e-20, "r²SCAN": 1.3e-16}, "its_range_among_the_hybrids_in_decades": 2.7, "in_HSE06": {"coupling_eV_per_u½Å": 0.051, "coupling_taken_at": "C_Si–v_Si(0)", "Sommerfeld_factor_at_300_K": 6.9, "coefficient_at_300_K_cm³_per_s": 7.2e-11, "cross_section_cm²": {"150 K": 9.7e-19, "450 K": 2.3e-17}, "its_activation_energy_near_300_K_eV": 0.09}}, "agreement_between_methods": {"the_level_lies": {"in the gap's upper half": "HSE06, DD-r²SCAN, HISS and r²SCAN"}, "the_lower_barrier_on_the_curves_is": {"the electron's": "HSE06, DD-r²SCAN, HISS and r²SCAN"}, "the_electron's_capture_is": {"inverted": "HSE06, DD-r²SCAN, HISS and r²SCAN"}, "the_hole's_capture_is": {"inverted": "HSE06, DD-r²SCAN, HISS and r²SCAN"}, "range_of_λ_among_the_hybrids_as_percent_of_its_mean": 38}, "atoms_in_HSE06": {"orbital_that_takes_the_carrier": "By Löwdin's projections at x = 0.5 and one k-point, which can make like atoms differ, it has 47% on C1 (mostly p), 6% on Si7 (mostly p), 6% on Si8 (mostly p) and 6% on Si9 (mostly p), and 8% on the half of the atoms that is furthest from the defect.", "bonds_and_near_distances_that_change_most_Å_from_0_to_-1": ["Si5–C1 4.175 → 4.087", "Si4–C1 4.175 → 4.086", "Si6–C1 4.402 → 4.326", "Si3–C1 1.911 → 1.863", "Si1–C1 1.906 → 1.860", "Si2–C1 1.906 → 1.860", "Si7–Si3 2.383 → 2.371", "Si8–Si2 2.381 → 2.371", "Si1–Si9 2.381 → 2.371"], "shortest_distances_between_a_vacancy's_neighbours_Å": ["Si–Si 2.93 → 2.88 (3.85 in the perfect crystal)", "Si–Si 3.67 → 3.65 (3.85 in the perfect crystal)", "Si–Si 3.67 → 3.65 (3.85 in the perfect crystal)", "Si–C 4.18 → 4.09 (3.85 in the perfect crystal)", "Si–C 4.18 → 4.09 (3.85 in the perfect crystal)", "Si–C 4.40 → 4.33 (3.85 in the perfect crystal)"], "columns": "atom | place at x = 0, in Å from the defect's middle | move to x = 1, in Å | moments at x = 0 and 1, in μB", "nearest_atoms": ["C1 | -0.84 0.85 0.84 | 0.05 -0.05 -0.05 | -0.47 0.01", "Si1 | 0.56 1.76 1.75 | -0.04 -0.03 -0.03 | -0.04 0.00", "Si2 | -1.75 1.76 -0.56 | 0.03 -0.03 0.04 | -0.04 0.00", "Si3 | -1.75 -0.57 1.75 | 0.03 0.04 -0.03 | -0.04 0.00", "Si4 | -0.17 -2.22 -1.91 | 0.02 0.01 0.02 | 0.03 0.03", "Si5 | 1.91 -2.22 0.17 | -0.02 0.01 -0.02 | 0.03 0.03", "Si6 | 2.26 0.52 -2.26 | 0.00 -0.01 0.00 | 0.46 0.47", "Si7 | -3.24 0.55 3.24 | 0.01 -0.03 -0.01 | -0.04 0.00", "Si8 | -3.24 3.24 0.56 | 0.01 -0.01 -0.03 | -0.04 0.00", "Si9 | -0.56 3.24 3.24 | 0.03 -0.01 -0.01 | -0.04 0.00"]}, "curves_in_HSE06": {"columns": "x | Q in u½Å | the cell's energy in eV above its own minimum, of C_Si–v_Si(0) | of C_Si–v_Si(-1). Brackets mark a point that the curve leaves out, as one charge's electrons are changing their state there or before it, and a dash one that wasn't obtained.", "points": ["-5.08 | -4.56 | 2.574 | (2.985)", "-3.63 | -3.26 | 1.380 | (1.809)", "-2.33 | -2.09 | 0.589 | (1.036)", "-1.11 | -1.00 | 0.138 | 0.491", "0.00 | 0.00 | 0.000 | 0.116", "0.25 | 0.22 | 0.007 | 0.066", "0.50 | 0.45 | 0.028 | 0.030", "0.75 | 0.67 | 0.063 | 0.007", "1.00 | 0.90 | 0.113 | 0.000", "2.09 | 1.87 | (0.471) | 0.146", "3.19 | 2.86 | (0.967) | 0.607", "4.30 | 3.87 | – | 1.400", "5.49 | 4.93 | – | 2.593"]}, "host_crystal": {"primitive_cell_Å": ["0.0000 2.7221 -2.7221", "-2.7221 -2.7221 0.0000", "0.0000 2.7221 2.7221"], "supercell_matrix": [[-3, -6, -3], [-3, 0, 3], [-3, 0, -3]], "nearest_image_Å": 16.3, "means_over_directions_in_HSE06": {"optical_permittivity": 11.22, "static_permittivity": 11.2}, "masses_of_one_band_and_valley_in_HSE06": {"electron": {"density_of_states": 0.32, "harmonic_mean": 0.26}, "hole": {"density_of_states": 0.57, "harmonic_mean": 0.22}}}, "notes_on_the_results": {"notes_with_values_in_HSE06_unless_they_name_another_method": ["In the search for starts C_Si–v_Si(0) had another spin within 0.1 eV, so its spin is undecided.", "In r²SCAN the search's lowest C_Si–v_Si(0) had a net spin of 2 μB, but that method's values here are at HSE06's spin.", "C_Si–v_Si(0) has opposed moments, and may be a broken-symmetry stand-in for its true spin state.", "In HSE06 and r²SCAN C_Si–v_Si(-1) changes its electronic state on the way to the conduction band, probably as its remaining hole hops to the carrier's atom. Its curve is extended from before that change."]}, "run_times": ["HSE06 relaxation and search for lower electronic states in our DFT code, 3 runs (215 atoms): 43 to 49 s each on one H200.", "HSE06 in our DFT code: both charges' relaxations, the points of both curves, and the searches for lower electronic states (215 atoms): 441 s on one H200.", "HSE06 relaxation of the perfect supercell, and band edges in the primitive cell, in our DFT code (216 atoms): 16 s on one H200.", "HSE06 electron–phonon couplings with the band edges in our DFT code (215 atoms): 410 s on one H200.", "DD-r²SCAN in our DFT code: both charges' relaxations, the points of both curves, and the searches for lower electronic states (215 atoms): 563 s on one H200.", "DD-r²SCAN relaxation of the perfect supercell, and band edges in the primitive cell, in our DFT code (216 atoms): 20 s on one H200.", "HISS in our DFT code: both charges' relaxations, the points of both curves, and the searches for lower electronic states (215 atoms): 469 s on one H200.", "HISS relaxation of the perfect supercell, and band edges in the primitive cell, in our DFT code (216 atoms): 29 s on one H200.", "r²SCAN in our DFT code: both charges' relaxations, the points of both curves, and the searches for lower electronic states (215 atoms): 2,569 s on 32 vCPUs (AMD EPYC).", "r²SCAN relaxation of the perfect supercell, and band edges in the primitive cell, in our DFT code (216 atoms): 44 s on 32 vCPUs (AMD EPYC)."]}